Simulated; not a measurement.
{"property": "adsorption energy", "adsorbate": "CF3", "adsorbate_name": "trifluoromethyl radical", "adsorbate_formula": "CF3", "surface": "bare TiN(100)", "series": ["Adsorption of CFx on bare TiN(100), changing the number of F", "Adsorption of CF3 on the metals, nitrides and oxides that meet in selective deposition, changing the surface"], "definition": "The energy of the slab with one adsorbate, less those of the relaxed clean slab and the free adsorbate, so that a negative one means binding. It has no zero-point, thermal or spin–orbit term.", "method": "Plane-wave PAW DFT, with a dipole correction and Gaussian smearing of 0.2 eV, extrapolated to none. r²SCAN+rVV10 relaxed the slabs at a cutoff of 570 eV with a shifted 2×2 mesh, and their energies are single points with a Γ-centred 3×3 mesh. rev-vdW-DF2 and vdW-DF2 each relaxed the lowest structure and its references again, with no search of its own (so a looser form may be lower in it) and with the slab scaled to its own lattice, at 510 eV (570 for vdW-DF2). The free adsorbate is in a box, at Γ with 0.01 eV of smearing. The DFT code's cutoffs are the middle of a smooth edge, and its single points have its search for lower electronic states. The slab's runs have no spin, and that with the adsorbate was tested for a magnetic state.", "slab": "The slab was cut from the bulk crystal, with 4 atomic layers. The lowest 2 are held at the bulk's places. Its cell has 52 Ti and 52 N, and one adsorbate on one side, which is 0.86 per nm².", "search": "The learned potential PET-MAD with D3 and another learned potential proposed poses from 208 starts and 48 further moves. DFT took a few steps in 8 trials, and went on to relax 2. The search was for the whole molecule, and didn't look for its reactions, whose products may lie much lower. Starts were put in contact, so a barrier may lie between the gas and a structure here.", "known_errors": "Against 5 measured energies of small molecules on RuO₂, IrO₂ and TiN, r²SCAN+rVV10 failed our check. It missed them by 0.47 eV on average (41% of their mean), mostly binding too strongly. The other methods' errors in the energies were 31% in rev-vdW-DF2, 17% in vdW-DF2 and 36% in RPBE. None of those adsorbates had F. Against the RPA on its own structures, on Cu, Ru, Mo and TiN, r²SCAN+rVV10 bound molecules more strongly by 0.42 eV on average (44%, in 38 cases), and atoms and radicals by 0.45 eV (12%, in 17). rev-vdW-DF2 did so by 21% and 13%. In 70 random cases, two searches that were at least as thorough as this one differed by over 0.05 eV in five (by up to 1.2 eV, or about 50%), and in a sixth only one of them found a minimum with the molecule whole. So a lower structure is missed in a few per cent or more. In 25 cases, 1.3 to 2 times the area moved the energy by 0.02 eV on average (1%), and 0.19 at most. On ten metallic faces two more held layers moved CO's and O's energies by 0.06 eV on average (2%), and by 0.13 at most. ", "adsorption_energy_eV": {"r²SCAN+rVV10": -2.72, "rev-vdW-DF2": -2.57, "vdW-DF2": null}, "why_null": {"vdW-DF2": "It didn't keep this form in that functional. It is split into CF2 (bonded to the surface's Ti) and F (bonded to the surface's Ti). Within the adsorbate 1 C–F bond opened."}, "agreement": "The 2 functionals agree on the sign. They span 0.15 eV, or 6% of r²SCAN+rVV10's value.", "in_r²SCAN+rVV10": {"geometry": {"about": "A bond here is a distance within 0.4 Å of the sum of two covalent radii, or 0.3 Å with H.", "binding": "Its C is bonded to 1 Ti of the surface; 1 of its F is bonded to 1 Ti of the surface.", "bonds_to_the_surface": {"adsorbate C (which had bonds to 3 F) to surface Ti (which had 5 N among its neighbours)": {"ang": [2.27], "bond_index_ICOBI": [0.51]}, "adsorbate F (which had bonds to 1 C) to surface Ti (which had 5 N among its neighbours)": {"ang": [2.24], "bond_index_ICOBI": [0.19]}}, "height_of_its_lowest_F_over_the_outermost_N_and_Ti_ang": 2.14, "its_most_changed_bonds_free_and_adsorbed_ang": {"C–F": [[1.32, 1.516], [1.32, 1.354], [1.32, 1.354]]}, "angles_free_and_adsorbed_deg": {"at its bonded C": [[111.2, 111.2, 111.2], [100.7, 100.7, 105.3]]}, "largest_move_in_the_slab_but_for_H_ang": {"Ti": 0.14}, "shortest_distance_to_its_periodic_images_ang": 8.77}, "parts_of_the_energy_eV": {"straining_the_slab": 0.34, "straining_the_adsorbate": 0.96, "joining_the_two_in_those_shapes": -4.02}, "rVV10's_term_within_the_whole_eV": -0.22, "bader_charges_e": {"net_on_the_adsorbate's_atoms": -0.75, "at_its_closest_bonds_before_and_after": {"adsorbate C (which had bonds to 3 F)": [1.99, 1.31], "adsorbate F (which had bonds to 1 C)": [-0.66, -0.66], "surface Ti (which had 5 N among its neighbours)": [1.84, 1.91]}}, "dipole_of_the_free_adsorbate_debye": 0.27, "work_function_clean_and_covered_eV": [2.78, 3.63], "d_band_centre_of_the_clean_site_from_the_fermi_level_eV": {"Ti": 0.83}, "moments_muB": {"free_adsorbate": 1.0, "clean_slab": 0.0, "slab_with_the_adsorbate": 0.0, "of_which_on_the_adsorbate_by_hirshfeld": 0.0}, "vibrations": {"about": "Harmonic and unscaled. The slab is fixed but for atoms bonded to the adsorbate (unless 6.5 or more times as heavy as their partner), so some modes are partly the slab's. The zero-point change is with all of it fixed. The adsorbed list has only modes with over 12% of their kinetic energy on the adsorbate. Modes against the surface are rough, and those under 100 cm⁻¹ aren't listed.", "free_per_cm": [1230, 1227, 1079, 700, 505, 505], "adsorbed_per_cm": [1124, 1009, 720, 608, 456, 421, 337, 287, 267, 258, 215, 180, 162, 113], "change_of_zero_point_energy_on_adsorption_eV": 0.0}, "other_relaxed_structures": [{"binding": "Its C is bonded to 1 N of the surface; 2 of its F are each bonded to 1 Ti of the surface.", "closest_bonds": ["adsorbate C (which had bonds to 3 F) to surface N (which had bonds to 5 Ti), 1.33 Å", "adsorbate F (which had bonds to 1 C) to surface Ti (which had 5 N among its neighbours), 2.35 Å"], "energy_from_the_same_zero_eV": -1.97}], "structure": {"about": "In Å, from the slab's nearest atom, with z along the outward normal.", "cell_ang": [[10.77, 0.0, 0.0], [0.0, 10.77, 0.0], [0.0, 0.0, 23.0]], "adsorbate": ["C 1.22 1.83 2.19", "F 0.45 2.61 2.99", "F 0.38 0.57 2.13", "F 2.24 1.42 2.99"], "nearest_atoms_of_the_slab": ["Ti 0.00 0.00 0.00", "Ti 1.64 2.46 0.06", "N -0.45 2.08 -0.02", "N 2.09 0.38 -0.02", "N 0.42 -2.08 0.07", "N -2.08 -0.42 0.07", "N 3.73 2.89 0.07", "N 1.23 4.55 0.07", "Ti -0.83 4.14 -0.08", "Ti 4.14 0.82 -0.08", "Ti 2.48 -1.67 -0.08", "Ti -2.50 1.65 -0.08"]}}, "as_the_other_functionals_relaxed_it": {"rev-vdW-DF2": {"lattice_longer_by_percent": 0.1, "bond_from_its_C_to_Ti_ang": 2.28}}, "orbital_levels_from_the_vacuum_eV": {"about": "An empty level within 1.2 eV of the vacuum is left out.", "r²SCAN+rVV10": {"free_adsorbate": {"highest_filled": -6.77, "lowest_empty": -2.92}}}, "runs_below": "They are those on the slab with its adsorbate, and any that ran out of memory. The references' had like inputs, and are left out with their warnings. The first steps were stopped after six on purpose, which the DFT code can call a failure.", "run_times": ["relaxations with a learned potential, and not DFT (108 atoms): 22 s on one shared H100.", "search for poses with the learned potential PET-MAD-S 1.6.0 and D3 (108 atoms): 601 s on 16 vCPUs (Intel Xeon).", "r²SCAN+rVV10 first steps from several poses in the DFT code, 2 runs (108 atoms): 505 to 714 s each on 8 vCPUs (AMD EPYC).", "r²SCAN+rVV10 forces at displaced structures, for vibrations, in the DFT code (108 atoms): 1,989 s on 8 vCPUs (AMD EPYC).", "r²SCAN+rVV10 single point (108 atoms): 853 s on 16 vCPUs (AMD EPYC).", "r²SCAN+rVV10 single point (108 atoms): 386 s on 8 vCPUs (AMD EPYC).", "rev-vdW-DF2 relaxation (108 atoms): 118 s on 8 vCPUs (AMD EPYC).", "rev-vdW-DF2 single point (108 atoms): 117 s on 8 vCPUs (AMD EPYC).", "vdW-DF2 relaxation (108 atoms): 447 s on 8 vCPUs (Intel Xeon).", "vdW-DF2 single point (108 atoms): 158 s on 8 vCPUs (AMD EPYC)."]}